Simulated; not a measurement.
{"formula": "ZnGa2SiAs4", "space_group": "I-42m", "property": "point defect", "of": {"defect": "Mg on Ga's site"}, "method": {"name": "HSE06 supercell at one k-point, with the atoms held where r²SCAN left them after a search in PBEsol, and corrected for its size", "program": "VASP 6.6.1, with our DFT code for the band gap and the permittivities, and pydefect 0.10.1 for the correction", "known_error": "Only two deep acceptors' levels were checked, which were 0.06 and 0.13 eV deeper than measured."}, "notes": ["Charges from +1 to −1 were calculated, in a supercell of 48 atoms whose images lie 10.5 Å apart. There, at one mean-value k-point, away from Γ, VASP relaxed six defect structures with PBEsol, and then, with r²SCAN, the best at each charge that the defect held. A relaxation stops, often at its first step in the second functional, once it is predicted to gain under 4 meV more in the first or 8 meV in the second, and that gain is counted. One that runs out of steps may have up to 50 meV left. The size correction (after Kumagai and Oba) uses a static permittivity of 13.1.", "Only the nearest neighbours are listed, so longer bonds may be left out.", "A shallow level's depth isn't the hybrid's own, since the model takes its mass and permittivity from the study in r²SCAN.", "The remaining notes are on the crystal's structure and ground state.", "The gap in r²SCAN is typically 20 to 30% too narrow, by our tests."], "caution": "Some of these results are doubtful; see the notes after them.", "values": {"host_band_gap_eV": 1.68, "stable_charges": [0, -1], "transition_levels": [{"charges": "0/-1", "above_valence_band_eV": 0.02, "below_conduction_band_eV": 1.66, "kind": "shallow acceptor"}]}, "structure": {"cell": {"a": 5.637, "c": 11.126}, "sites": [["Zn", "2a", 0, 0, 0], ["Ga", "4d", 0, 0.5, 0.25], ["Si", "2b", 0, 0, 0.5], ["As", "8i", 0.2435, 0.2435, 0.3781]], "relaxed_in": "r²SCAN", "starting_structure": "a calculated one from the Alexandria database"}, "ground_state": {"method": "r²SCAN", "program": "our DFT code", "energy_above_hull_meV_per_atom": 1, "magnetic_order": "none"}, "notes_on_the_results": {"notes": ["VASP then ran HSE06 on two of the defect's structures and on the perfect cell, with the atoms held. Those are the states that were stable in r²SCAN or might become so, and the hybrid hasn't tested any other charge. The valence-band top is the perfect cell's highest level, moved by r²SCAN's step from its k-point to the true top, and the gap of 1.7 eV is HSE06's by our DFT code.", "As the Fermi level rises through the gap, the defect's charge goes from 0 to −1. (0/−1) is shallow: no deeper state of its hole was found, and a hydrogen-like model with a calculated band mass of 0.29 free-electron masses binds it by roughly 0.023 eV. No positive state was found to be stable in the gap.", "Counting from the valence-band top, the study from r²SCAN's energies, in the same gap, has (0/−1) shallow, about 0.023 eV from the valence-band top by a hydrogen-like model.", "At a charge of −1, it has 4 As at 2.53 Å, where Ga had 4 As at 2.45 Å.", "In HSE06 some of the charge is in a band at a charge of 0, so that state is left out.", "These further numbers aren't settled. A state at a charge of 0 isn't counted, since some of the charge is in a band. If it is counted, then by HSE06's own states, at 0 and −1, (0/−1) lies 0.12 eV above the valence-band top. The energy of so spread a hole depends on the cell. At its one k-point, the perfect crystal's highest filled level lies 0.23 eV below the valence-band top, and the hole gains up to 0.12 eV by exchange with itself."]}, "run_times": {"this_property": ["Our DFT code, r²SCAN single point (8 atoms, 75 k-points): 11 s on 4 vCPUs (AMD EPYC).", "Our DFT code, HSE06 single point with band energies (8 atoms, 5×5×5 k-mesh, bands at 3 k-points): 82 s on 16 vCPUs (AMD EPYC).", "Our DFT code, r²SCAN single point with band energies (8 atoms, 5×5×5 k-mesh, bands at 4 k-points): 11 s on 4 vCPUs (AMD EPYC).", "Our DFT code, r²SCAN DFPT Γ-point phonons, permittivity and Born charges with their ground state (8 atoms, 147 k-points, 8×8×8 k-mesh for the density and further k-points of its own for the field's response): 42 s on 16 vCPUs (AMD EPYC).", "pydefect, finite-size charge corrections, 6 runs: 2 to 9 s each on 4 vCPUs, summing to 20 s.", "Its runs, timed or not, include those on the perfect crystal, and the semilocal search for the defect's structures."]}}